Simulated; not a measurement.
{"formula": "RbLiPbCl4", "space_group": "P2_1/m", "property": "orbital make-up of the electronic states", "method": {"name": "r²SCAN+rVV10, with Löwdin's projections of the states", "program": "our DFT code", "known_error": "In our tests on 61 crystals, our DFT code and VASP agreed within 0.05 eV on a centre and 1 point on a share nine times in ten, but another choice of orbitals often changes a share by 10 to 60% of itself, and typically moves a centre by 0.1 eV, or by 0.3 for an early metal's d and 0.7 for a metal's p."}, "notes": ["Our DFT code projects the states on free atoms' orbitals, made orthogonal by Löwdin's method, and our own script averages over energy, so counts and shares are approximate.", "A shell's centre is the mean energy of the middle 80% of its filled states, over all its element's atoms, and its marks are the means around their 10% and 90% points. Its count includes its share of the bonds, so a formally empty shell has one too.", "Energies are from the valence-band top, and states are counted down to −17 eV. A shell may have gaps between its marks, so its centre is a mean and needn't be a level. Weight in a distant band can pull a mark far out, and the centre too.", "The shares of the highest filled and the lowest empty state are means over any states that are degenerate with them. Those within 0.3 eV can differ, since a flatter band nearby can outweigh that state.", "The rest of the states lies in shells that aren't named, such as most elements' outer s, or in no orbital, as between the atoms. Most metals' empty p shells aren't projected on, so their neighbours' counts and shares take in part of that weight.", "These states are calculated without spin–orbit coupling, which would split Pb 6p and Rb 4p.", "The remaining notes are on the crystal's structure and ground state.", "Without spin–orbit coupling, the gap in r²SCAN+rVV10 of a halide of Tl or Pb is typically about 10% too narrow.", "With spin–orbit coupling a gap in r²SCAN+rVV10 is usually too narrow, so it needn't be nearer the real one than the gap without."], "values": {"filled_shells": {"Rb 4p": {"electrons_per_atom": 6.0, "centre_eV": -8.87, "lower_mark_eV": -8.9, "upper_mark_eV": -8.8}, "Pb 6s": {"electrons_per_atom": 2.0, "centre_eV": -5.77, "lower_mark_eV": -6.8, "upper_mark_eV": -0.3}, "Pb 6p": {"electrons_per_atom": 1.2, "centre_eV": null, "lower_mark_eV": null, "upper_mark_eV": -1.7}, "Cl 3p": {"electrons_per_atom": 5.6, "centre_eV": -1.45, "lower_mark_eV": -2.6, "upper_mark_eV": -0.6}}, "shares_within_0.3_eV_of_the_valence_band_top_percent": {"Cl 3p": 82, "Pb 6s": 16, "the rest": 1}, "shares_within_0.3_eV_of_the_conduction_band_bottom_percent": {"Pb 6p": 77, "Cl 3p": 13, "the rest": 10}, "shares_of_the_highest_filled_state_percent": {"Cl 3p": 83, "Pb 6s": 16, "the rest": 1}, "shares_of_the_lowest_empty_state_percent": {"Pb 6p": 75, "Cl 3p": 13, "the rest": 12}}, "structure": {"cell": {"a": 6.638, "b": 6.803, "c": 8.874, "beta": 109.5}, "sites": [["Rb", "2e", 0.2357, 0.25, 0.4353], ["Li", "2e", 0.7185, 0.25, 0.8116], ["Pb", "2e", 0.2724, 0.25, 0.9461], ["Cl", "2e", 0.9186, 0.25, 0.6472], ["Cl", "2e", 0.9268, 0.25, 0.0752], ["Cl", "4f", 0.48, 0.5052, 0.7736]], "relaxed_in": "r²SCAN+rVV10", "starting_structure": "a calculated one from the Alexandria database"}, "ground_state": {"method": "r²SCAN+rVV10", "program": "our DFT code", "energy_above_hull_meV_per_atom": 37, "magnetic_order": "none"}, "notes_on_the_results": {"notes": ["Part of Pb 6p lies far down, among the s bands, which pull its lower mark down to −13.8 eV, and can pull its centre too, which comes out at −3.86 eV, so neither is given as a value.", "The highest energy at which Rb 4p holds most of the states is −8.80 eV, and the next band begins 2.05 eV above that."]}, "run_times": {"this_property": ["Our DFT code, r²SCAN+rVV10 single point with density of states (14 atoms, 48 k-points, 504-point k-mesh for the density of states): 26 s on 16 vCPUs (Intel Xeon)."]}}